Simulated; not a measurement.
{"formula": "Ba2AgGe3", "space_group": "Fddd", "property": "electric field gradients and quadrupole couplings", "method": {"name": "r²SCAN", "program": "dft", "known_error": "In our tests on 74 crystals, 83 quadrupole couplings of various elements lay typically 10% from the measured ones, and within 25% four times in five, though small ones can be far off."}, "notes": ["The gradients are for atoms at rest. Vzz is the tensor's principal value of largest size. A coupling is the size of eQVzz/h, for the isotope's tabulated quadrupole moment Q (Stone, IAEA, INDC(NDS)-0833, 2021). A site's number counts its element's sites in the structure's order."], "caution": "Some of these results are doubtful; see the notes after them.", "structure": {"origin_choice": 2, "cell": {"a": 8.871, "b": 15.368, "c": 19.764}, "sites": [["Ba", "16g", 0.125, 0.125, 0.001], ["Ba", "16g", 0.125, 0.125, 0.5007], ["Ag", "16f", 0.125, 0.2918, 0.125], ["Ge", "16f", 0.125, 0.4623, 0.125], ["Ge", "32h", 0.1182, 0.2938, 0.8805]], "relaxed_in": "r²SCAN", "starting_structure": "a guess, made by putting other elements into another crystal's structure, and relaxing or resizing it with learned potentials"}, "values": {"sites": {"Ba1": {"Vzz_1e21_V_per_m2": 3.01, "asymmetry": 1.0, "isotope": "137Ba", "quadrupole_coupling_size_MHz": 17.2, "highest_NQR_line_MHz": 9.92}, "Ba2": {"Vzz_1e21_V_per_m2": -2.85, "asymmetry": 0.67, "Vzz_axis": "along c", "isotope": "137Ba", "quadrupole_coupling_size_MHz": 16.3, "highest_NQR_line_MHz": 8.71}, "Ag": {"Vzz_1e21_V_per_m2": 15.7, "asymmetry": 0.01}, "Ge1": {"Vzz_1e21_V_per_m2": 6.35, "asymmetry": 0.77, "isotope": "73Ge", "quadrupole_coupling_size_MHz": 30.1, "highest_NQR_line_MHz": 4.77}, "Ge2": {"Vzz_1e21_V_per_m2": 5.97, "asymmetry": 0.85, "isotope": "73Ge", "quadrupole_coupling_size_MHz": 28.3, "highest_NQR_line_MHz": 4.43}}}, "ground_state": {"method": "r²SCAN", "program": "dft", "energy_above_hull_meV_per_atom": 0, "magnetic_order": "none"}, "notes_on_the_results": {"notes": ["At Ag, Ge1 and Ge2, a coarser mesh of k-points may change the gradient by up to a quarter, or by 0.04 × 10²¹ V/m² where it is small.", "Where the asymmetry is near 1, Vzz's sign and axis say little.", "The remaining notes are on the crystal's structure and ground state.", "The ground state's bands, in r²SCAN, touch or overlap only slightly, and that functional can close a real gap."]}, "run_times": {"this_property": ["r²SCAN single point with electric field gradients, 2 runs (24 atoms): 20 s (7×7×7 k-mesh) and 35 s (160 k-points) on 16 vCPUs."]}}